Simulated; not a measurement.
{"formula": "Cs2Rb3IrO6", "space_group": "C2/m", "property": "band gap", "method": {"name": "HSE06, without phonons or spin–orbit coupling", "program": "dft", "known_error": "In our one test on a magnet of a 4d or 5d metal HSE06's gap was about 2 eV wider than the measured one, and in 44 magnetic insulators of 3d metals it missed by 0.7 eV on average."}, "notes": ["The least direct gap is taken within one spin.", "HSE06 with spin–orbit coupling isn't set up here for magnets.", "Spin–orbit coupling, which is left out, may change this gap.", "An atomic sphere holds only a third to three quarters of a 4d or 5d ion's spin.", "Coordinates of k are in the reciprocal axes of the conventional cell.", "The remaining notes are on the crystal's structure and ground state.", "Without a U, r²SCAN can turn an insulating oxide or halide with moments into a metal.", "The magnetic orders were compared without spin–orbit coupling, which is strong on Ir, and can change which is lowest.", "r²SCAN can give a metal moments that are too large, or that the real one lacks, and can choose the wrong order."], "caution": "Some of these results are doubtful; see the notes after them.", "values": {"band_gap_eV": 0.92, "gap_type": "indirect", "valence_top_at": "Γ", "conduction_bottom_at": "zone-boundary point k = (0, 1, 0)", "least_direct_gap_eV": 1.03, "least_direct_gap_at": "zone-boundary point k = (0, 1, 0)", "band_gap_with_spin_orbit_eV": null, "sizes_of_the_largest_moments_within_atomic_spheres_μB": {"Ir": 0.8, "O": 0.25}}, "structure": {"cell": {"a": 6.937, "b": 11.86, "c": 6.475, "beta": 112.48}, "sites": [["Cs", "4g", 0, 0.169, 0], ["Rb", "2c", 0, 0, 0.5], ["Rb", "4h", 0, 0.3418, 0.5], ["Ir", "2b", 0, 0.5, 0], ["O", "4i", 0.3316, 0, 0.1799], ["O", "8j", 0.1763, 0.3859, 0.1899]], "relaxed_in": "r²SCAN", "starting_structure": "a calculated one from the Alexandria database"}, "ground_state": {"method": "r²SCAN", "program": "dft", "energy_above_hull_meV_per_atom": 23, "band_gap_eV": 0.0, "band_gap_with_spin_orbit_eV": 0.0, "magnetic_order": "ferromagnetic", "kind_of_order_is_decided_in_this_method": false}, "notes_on_the_results": {"notes": ["Both edges belong to the majority spin.", "HSE06 can hold up moments and open a false gap in a compound of a 4d or 5d metal that is really a metal, as many ruthenates and molybdates are.", "The structure was relaxed as a metal's, since r²SCAN leaves it no gap.", "The remaining notes are on the crystal's structure and ground state.", "The magnetic order is undecided, since the lowest states are too close to rank with confidence.", "Spin–orbit coupling takes the ground state's density of states at the Fermi level from 0.54 to 0.40 per eV per atom."]}, "run_times": {"this_property": ["HSE06 single point with band energies, 2 runs (12 atoms, 80 k-points, spin-polarised): 38 s (bands at 10 k-points) and 61 s (bands at 5 k-points) on 16 vCPUs.", "HSE06 single point with band energies (12 atoms, 80 k-points, bands at 10 k-points, spin-polarised): 62 s on 32 vCPUs (Intel Xeon).", "PBEsol+U single point, 6 runs (12 atoms, 12 k-points, spin-polarised): 7 to 11 s each on 4 vCPUs (Intel Xeon), summing to 55 s.", "PBEsol+U search for the lowest filling of the orbitals (12 atoms, 12 k-points, spin-polarised, light settings): 72 s on 4 vCPUs (Intel Xeon).", "Together these used 68 vCPU-minutes."]}}